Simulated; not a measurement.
{"formula": "NiPt3Ge2", "space_group": "Ibam", "property": "optical response and colour of a metal", "method": {"name": "r²SCAN", "program": "dft", "known_error": "In our tests on 21 metals, its reflectance near 633 nm missed the measured one by 4 percentage points in the median, but by 19 to 28 in copper, TiN and AuAl₂, and in an earlier test by 38 in VN."}, "notes": ["The spectrum is that of independent particles, without local fields or spin–orbit coupling. The free electrons' damping isn't calculated, but taken as 0.1 eV. The transitions between bands are smeared by 0.1 eV, and their lifetimes, which would smooth peaks and dips, are left out.", "A reflectance is a flat surface's at normal incidence, and the colour is that of its mirror reflection in daylight. They and ε are means over polarisations. The film is free-standing and has that mean ε, and the sunlight is AM1.5G. The sphere is far smaller than the wavelength, and a value for a range is a mean over photon energy.", "The lowest plasmon is taken as the first energy at which ε₁ rises through zero with an ε₂ under 2, or under 5 if that zero is sharp. The strongest peak of energy loss can lie far higher. Over 8 eV ε₁ often grazes zero, so the plasmon can be many eV wide, and another zero could have counted. Its energy hasn't been tested against measurement."], "values": {"unscreened_plasma_energy_of_free_electrons_eV": 3.01, "least_unscreened_plasma_energy_over_polarisations_eV": 2.59, "polarisation_of_plasmon_and_onset": "along c", "lowest_plasmon_eV": 16.8, "interband_onset_eV": null, "reflectance_percent": {"450 nm": 47, "550 nm": 52, "633 nm": 54, "650 nm": 55}, "permittivity_at_633_nm": {"ε1": -0.57, "ε2": 20}, "interband_ε2": {"0.5 eV": 50, "0.75 eV": 40, "1 eV": 38, "1.25 eV": 38, "1.5 eV": 34, "2 eV": 20, "3 eV": 14, "5 eV": 9.2}, "plasmonic_quality_−ε1/ε2_at_633_nm": 0.03, "colour_CIELAB": {"L*": 78, "a*": 1, "b*": 5, "C*": 5}, "sunlight_absorbed_by_an_opaque_piece_percent": 43, "daylight_through_a_10_nm_film_percent": 26, "width_of_hyperbolic_range_eV": 0.0, "absorption_of_a_small_sphere_in_water_um2_per_um3": {"400 to 700 nm": 15, "700 to 1350 nm": 4.5}, "mean_interband_ε2_from_800_to_2500_nm": 40}, "structure": {"cell": {"a": 5.271, "b": 12.541, "c": 5.369}, "sites": [["Ni", "4a", 0, 0, 0.25], ["Pt", "4b", 0.5, 0, 0.25], ["Pt", "8j", 0.2391, 0.1823, 0], ["Ge", "8j", 0.2303, 0.8731, 0]], "relaxed_in": "r²SCAN", "starting_structure": "a calculated one from the Alexandria database"}, "ground_state": {"method": "r²SCAN", "program": "dft", "energy_above_hull_meV_per_atom": 64, "magnetic_order": "none"}, "notes_on_the_results": {"notes": ["The free electrons' plasma energy is 3.01 eV (3.0 along a, 2.6 along b and 3.4 along c). The plasmon is given for light polarised along c, where the crystal conducts best. That polarisation's ε₁ first rises through zero at 0.70 eV, but with an ε₂ of 40 that is too damped to count as a plasmon. The lowest zero that is sharp, or has little loss, is the plasmon at 16.80 eV.", "For light polarised along c, the ε₂ of the transitions between bands is already over 1 at 0.3 eV, the lowest energy that is looked at, so no onset is given. A clear window, in which it stays under 1 just above the plasmon, is looked for only where the plasmon lies under 5 eV.", "At 633 nm, by axis, ε is 3.6 + 17i along a, −8.8 + 25i along b and 3.5 + 19i along c. Depending on the polarisation, it reflects 48% along a, 64% along b and 50% along c, a contrast of 16 points.", "The absorption of a small sphere of it in water has no strong, clear peak between 0.5 and 5 eV, but rises to 52 μm² per μm³ by 5 eV. The sphere's plasmon needs ε₁ near −3.5 and a small ε₂.", "From 4.35 eV to 6.62 eV, ε₁ is negative for one polarisation and positive for another, and that is the widest of several such stretches. But to count as hyperbolic it has to be larger in size than ε₂ in both, and no such range is 0.05 eV wide. Within that stretch it comes nearest at 5.44 eV, where ε is −1.7 + 8.1i along a, 1.9 + 8.8i along b and −0.26 + 8.3i along c."]}, "run_times": {"this_property": ["r²SCAN single point with independent-particle optics (12 atoms, 320 k-points, 160-point k-mesh for the optics, 197 bands, k·p interpolation between the k-points): 5.9 min on 4 vCPUs (Intel Xeon)."]}}